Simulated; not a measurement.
{"formula": "NaAmMo2O8", "space_group": "I-4", "property": "magnetic ordering temperature, exchange couplings and magnons", "method": {"name": "r²SCAN fit to collinear orders' energies, with a classical Monte Carlo", "program": "The DFT code and UppASD 6.0.2", "known_error": "Our tests had too few crystals with such spins to give its error."}, "notes": ["These values belong to the calculated collinear order, which may well not be the real one, and another order would have others.", "The couplings are from the energies of collinear orders, with the relaxed crystal held. 6 runs were made, in cells of up to 24 atoms. The k-meshes have 60 to 80 points.", "The Curie–Weiss temperature is much rougher than an ordering temperature, and can have the wrong sign where couplings compete.", "With the same couplings, quantum spins S would have mean-field and Curie–Weiss temperatures (S + 1)/S times as large as these classical ones.", "The remaining notes are on the crystal's structure and ground state.", "Nearly all the compounds of Am from which the hull is built are copies of like elements' compounds, so a missing competing phase is likelier than usual.", "A partly filled 5f shell has several states in r²SCAN, and a calculation can end in one that is up to 0.1 eV per atom above the lowest, with another gap and another ranking of the magnetic orders. In our tests against measurement, r²SCAN bound trivalent americium too weakly, by about 0.8 eV for each Am atom, and tetravalent by 0.4. So it can make americium divalent where it really isn't.", "The ground state's moments on americium are the spins alone, without the orbital moments that spin–orbit coupling brings. In trivalent americium, the usual kind, the orbital moment cancels the spin, so americium may really have no moment.", "r²SCAN puts the filled 5f levels of americium too high and the empty ones too low, so the real gap may be much wider than r²SCAN's, as it was by 1.5 to 2 eV in our tests of three dioxides.", "The ground state's two gaps alone don't show whether spin–orbit coupling has inverted the bands.", "With spin–orbit coupling a gap in r²SCAN is usually too narrow, unless the bands are inverted, so it needn't be nearer the real one than the gap without.", "r²SCAN can choose the wrong magnetic order, or give one to a crystal that really has none."], "caution": "Some of these results are doubtful; see the notes after them.", "values": {"curie_temperature_K": null}, "structure": {"cell": {"a": 5.269, "c": 11.38}, "sites": [["Na", "2a", 0, 0, 0], ["Am", "2c", 0, 0.5, 0.25], ["Mo", "2b", 0, 0, 0.5], ["Mo", "2d", 0, 0.5, 0.75], ["O", "8g", 0.146, 0.2376, 0.4121], ["O", "8g", 0.1548, 0.7406, 0.8329]], "relaxed_in": "r²SCAN", "starting_structure": "a guess, made by putting other elements into another crystal's structure, with its cell estimated from like compounds, by learned potentials and a fit to DFT's volumes"}, "ground_state": {"method": "r²SCAN", "program": "dft", "energy_above_hull_meV_per_atom": 0, "magnetic_order": "ferromagnetic", "kind_of_order_is_decided_in_this_method": false}, "notes_on_the_results": {"notes": ["Because of the f moments of Am, none of the figures below is given as a value.", "They are fitted to E = −Σ J e·e over pairs of unit vectors, so a positive J favours parallel spins. There are 3 couplings, out to 7.5 Å, which take in those of longer bonds. They have as many terms as there are energies, so nothing tests the fit. The spins are Am 6.0 μB, by the orders' net moments. Spin–orbit coupling is left out, and the functional describes the f moments of Am badly, so what follows may be far from the truth. One of the orders lies 0.06 meV per spin below the calculated order.", "The chief couplings in meV, each with the first atom's number of such neighbours: Am–Am +0.27 (4 at 5.27 Å), −0.01 (8 at 6.80 Å), +0.03 (4 at 7.45 Å).", "All of one atom's couplings add up to: Am +1.16 meV.", "Cooled in UppASD, the model ends in another collinear order, 0.06 meV per spin below this order. That gain is 9.7% of the cooled state's energy. In that state the Am–Am pairs at 6.80 Å that are parallel in this order have a mean cosine of −1.00.", "In a classical Monte Carlo (UppASD) the cooled state orders at 3.1 K, against 4.9 K in mean field. That state isn't the collinear order that was calculated. The Curie–Weiss temperature is +4.5 K for these classical spins.", "The remaining notes are on the crystal's structure and ground state.", "The magnetic order is undecided, since the lowest states are too close to rank with confidence."]}, "run_times": {"this_property": ["r²SCAN single point, 6 runs (24 atoms, spin-polarised): from 31 s (64 k-points) to 1.9 min (80 k-points) on 16 vCPUs (Intel Xeon), summing to 6.9 min.", "UppASD, classical Heisenberg Monte Carlo temperature scan with the model's ground state (1 spin and 8 couplings per cell, supercells of some thousands of spins): 39 s on 16 vCPUs (AMD EPYC).", "Together these used 2.0 vCPU-hours."]}}